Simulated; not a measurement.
{"formula": "Ti4In3Al", "space_group": "P4/mmm", "property": "surface energy and work function", "of": {"face": "(1 0 0)", "termination": "half a plane of Ti, with In3Al at 1.46 Å beneath it as cut"}, "method": {"name": "r²SCAN on a slab", "program": "dft"}, "notes": ["The cut leaves half of one plane on each side, and a face that ends in a whole plane can have very different values.", "The slab is bare and stoichiometric. A learned potential (PET-OMat) chose its cut and starting positions, from which r²SCAN relaxed it.", "The remaining notes are on the crystal's structure and ground state.", "r²SCAN can give a metal moments that are too large, or that the real one lacks, and can choose the wrong order."], "caution": "Some of these results are doubtful; see the notes after them.", "values": {"surface_energy_J_per_m2": null, "work_function_eV": null}, "structure": {"cell": {"a": 2.936, "c": 17.036}, "sites": [["Ti", "2g", 0, 0, 0.1289], ["Ti", "2g", 0, 0, 0.3885], ["In", "1c", 0.5, 0.5, 0], ["In", "2h", 0.5, 0.5, 0.2584], ["Al", "1d", 0.5, 0.5, 0.5]], "relaxed_in": "r²SCAN", "starting_structure": "a calculated one from the Alexandria database", "slab": {"atoms": 32, "thickness_A": 11.7, "surface_cell": {"a": 2.95, "b": 17.04, "gamma": 90.0}}}, "ground_state": {"method": "r²SCAN", "program": "dft", "energy_above_hull_meV_per_atom": 5, "magnetic_order": "antiferromagnetic"}, "notes_on_the_results": {"notes": ["The slab, or the cell that it's set against, may not have kept the crystal's state of spins and orbitals. So its figures are unreliable, and none is given as a value.", "The cut breaks 23.9 Ti–In (3.02 to 3.04 Å), 8.0 Ti–Al (2.81 Å), 8.0 Ti–Ti (2.92 Å), 6.0 In–In (2.92 Å) and 2.0 Al–Al (2.92 Å) bonds per nm², for the two new faces together.", "The remaining notes are on the crystal's structure and ground state.", "In its magnetic order, a distortion strains the crystal by up to 0.4%, which is averaged out in the structure that is given."], "on_the_method": {"known_error": "None applies, since it gives no value."}}, "run_times": {"this_property": ["The learned potential PET-OMat, first guess at the structure, which DFT may not use (16 atoms): 10 s on 4 vCPUs (Intel Xeon).", "The learned potential PET-OMat, screening and relaxations of candidate slabs, 4 runs: from 35 s (at most 96 atoms, 1 face) to 2.3 min (at most 96 atoms, 12 faces) on 16 vCPUs (AMD EPYC), summing to 4.8 min.", "r²SCAN relaxation in a fixed cell, 6 runs (spin-polarised, cell with vacuum): from 55 s (16 atoms, 91 k-points, 5 steps) to 14 min (32 atoms, 39 k-points, 6 steps) on 16 vCPUs, summing to 43 min.", "r²SCAN single point, 9 runs (spin-polarised): from 36 s (16 atoms, 760 k-points) to 4.5 min (48 atoms, 57 k-points, cell with vacuum) on 16 vCPUs, summing to 21 min.", "Together these used 19 vCPU-hours.", "These runs were for 6 cuts of its faces together."]}}